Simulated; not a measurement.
{"formula": "BaSc2O(BO3)2", "space_group": "R32", "property": "refractive index and optical absorption", "method": {"name": "r²SCAN by independent particles, moved to HSE06's gap, without excitons, local fields, phonons or spin–orbit coupling", "program": "dft", "known_error": "In our tests on 54 crystals with direct gaps over 1.2 eV, it missed the refractive index measured below the gap by 3% on average, while Abbe numbers were about a quarter too high, and absorption near the edge was often only half the measured."}, "notes": ["The remaining notes are on the crystal's structure and ground state.", "The gap in r²SCAN is typically 20 to 30% too narrow, by our tests."], "values": {"refractive_index_at_long_wavelengths": 1.61, "electronic_permittivity": 2.58, "refractive_index_at_589_nm": 1.63, "refractive_index_at_589_nm_by_polarisation": {"across c": 1.62, "along c": 1.64}, "birefringence_at_long_wavelengths": 0.016, "birefringence_at_589_nm": 0.018, "abbe_number": 46, "onset_of_direct_absorption_at_1_per_μm_eV": 6.42, "onset_above_band_gap_eV": 0.71, "onset_of_direct_absorption_at_10_per_μm_eV": 7.05, "direct_absorption_at_589_nm_per_μm": 0, "efficiency_of_an_ideal_solar_cell_0.5_μm_thick_by_direct_absorption_percent": 0.0}, "structure": {"cell": {"a": 5.264, "c": 26.595}, "sites": [["Ba", "3a", 0, 0, 0], ["Sc", "6c", 0, 0, 0.4289], ["B", "6c", 0, 0, 0.27], ["O", "3b", 0, 0, 0.5], ["O", "18f", 0.0475, 0.441, 0.9379]], "relaxed_in": "r²SCAN", "starting_structure": "a calculated one from the Open Quantum Materials Database"}, "ground_state": {"method": "r²SCAN", "program": "dft", "energy_above_hull_meV_per_atom": 137, "magnetic_order": "none"}, "notes_on_the_results": {"notes": ["Every transition is moved up by 1.07 eV, which makes the least direct gap 5.71 eV, as in HSE06. That is also its band gap.", "The transition across r²SCAN's least direct gap, at Γ, is forbidden or nearly so: its Kane energy 2|p|²/m is under 0.01 eV. The first transition at that point whose mean Kane energy is 1 eV or more lies 1.68 eV higher.", "Direct absorption that is under 1 per μm, but can still matter in a thick piece, begins at the least direct gap of 5.71 eV.", "Some polarisation reaches 1 per μm at 6.32 eV, and at 6.98 eV all of them do, a spread of 0.66 eV. By axis, it is first reached at 6.32 eV across c and 6.98 eV along c.", "Up to 13 eV, the mean ε₂, smoothed by 0.1 eV, has peaks of 4.5 at 8.4 eV, 2.3 at 10.5 eV and 2.4 at 11.8 eV.", "The onsets share the error of HSE06's gap. In our tests on crystals other than halides to which it gave 4 to 6 eV, HSE06 missed 14 measured band gaps by 0.4 eV on average, nearly always too narrow, and 28 edges of absorption by as much, either way."]}, "run_times": {"this_property": ["HSE06 single point with band energies (12 atoms, 36 k-points, bands at 2 k-points): 17 s on 16 vCPUs (AMD EPYC).", "r²SCAN single point with independent-particle optics (12 atoms, 108 k-points, 98 bands, k·p interpolation between the k-points): 24 s on 4 vCPUs (AMD EPYC).", "r²SCAN single point with independent-particle optics (12 atoms, 108 k-points, 1 k-point for the optics, 41 empty bands): 19 s on 4 vCPUs (AMD EPYC).", "Together these used 7.4 vCPU-minutes."]}}